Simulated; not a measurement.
{"formula": "MgTi5Co6", "space_group": "Immm", "property": "magnetic ground state among collinear orders", "method": {"name": "r²SCAN", "program": "dft", "known_error": "On metals of V to Ni other than oxides and halides in our tests, it told rightly whether a magnet has a net moment or is an antiferromagnet in 82 of 96, made strong magnets' net moments 14% too large on average, and gave moments to 13 of 22 that have no magnetic order. Its competing phases and elements may have used any of our builds. Put on one zero, their energies agreed within 0.13 meV per atom in nine of ten, but about one magnetic run in fifty ended in another state."}, "notes": ["The moments are spins alone, and a site's is that within a sphere whose radius is about 0.4 of its atom's shortest bond.", "A label such as Ti1 counts that element's sites, in the structure's order.", "The polarisation is averaged over about 0.1 eV.", "Moments that are too large can reverse the polarisation's sign, as they do in iron.", "In our tests r²SCAN made most magnetic metals' net moments too large, a few by over half. A weak moment can be several times too large, and even a large one may not be real."], "caution": "Some of these results are doubtful; see the notes after them.", "structure": {"cell": {"a": 4.222, "b": 5.98, "c": 12.658}, "sites": [["Mg", "2a", 0, 0, 0], ["Ti", "2d", 0.5, 0, 0.5], ["Ti", "4i", 0, 0, 0.3327], ["Ti", "4j", 0.5, 0, 0.1626], ["Co", "4h", 0, 0.2355, 0.5], ["Co", "8l", 0, 0.2575, 0.1721]], "relaxed_in": "r²SCAN", "starting_structure": "a calculated one from the Alexandria database"}, "values": {"magnetic_order": "ferromagnetic", "kind_of_order_is_decided_in_this_method": true, "net_moment_μB_per_formula_unit": 3.99, "magnetisation_T": 0.29, "site_moments_μB": {"Mg": -0.06, "Ti1": -0.35, "Ti2": -0.37, "Ti3": -0.38, "Co1": 1.24, "Co2": 1.28}, "spin_polarisation_at_fermi_level_percent": 79, "list_of_orders": [{"order": "parallel spins", "energy_meV_per_magnetic_atom": 0}, {"order": "spins opposed in none of the Co1–Co1 pairs at 2.82 Å, 2/3 of the Co2–Co2 pairs at 2.89 Å and all of the Co1–Co2 pairs at 4.15 Å", "energy_meV_per_magnetic_atom": 42}, {"order": "spins opposed in none of the Co1–Co1 pairs at 2.82 Å, 1/3 of the Co2–Co2 pairs at 2.89 Å and all of the Co1–Co2 pairs at 4.15 Å", "energy_meV_per_magnetic_atom": 78}, {"order": "spins opposed in all of the Co1–Co1 pairs at 2.82 Å, 1/3 of the Co2–Co2 pairs at 2.89 Å and none of the Co1–Co2 pairs at 4.15 Å", "energy_meV_per_magnetic_atom": 80}]}, "ground_state": {"method": "r²SCAN", "program": "dft", "energy_above_hull_meV_per_atom": 0}, "notes_on_the_results": {"notes": ["By their coarse meshes of k-points, the list's energies can be several meV off.", "The opposed moments on Ti are too small to count in the order's name, and over 0.5 μB they would make it ferrimagnetic.", "This is the lowest state found from 21 collinear starts. The list's distances and energies, per Co, are from rougher runs with fewer k-points, on the structure relaxed from parallel spins. With the two compared states relaxed and with the full k-points, the best other state of short period (spins opposed in none of the Co1–Co1 pairs at 2.82 Å, 1/3 of Co2–Co2 at 2.89 Å and all of Co1–Co2 at 4.15 Å) lies 72 meV per Co higher. An order that turns over less often, as with two layers up and two down, or unevenly, as with one spin in four, lies closer to parallel spins, at +38 meV per Co with the full k-points, but isn't counted as the best other state. The list leaves out further states, from +84 up."]}}